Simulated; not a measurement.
{"formula": "YScCTe", "space_group": "P-6m2", "property": "electric field gradients and quadrupole couplings", "method": {"name": "r²SCAN", "program": "dft", "known_error": "In our tests on 74 crystals, 83 quadrupole couplings of various elements lay typically 10% from the measured ones, and within 25% four times in five, though small ones can be far off."}, "notes": ["The gradients are for atoms at rest. Vzz is the tensor's principal value of largest size. A coupling is the size of eQVzz/h, for the isotope's tabulated quadrupole moment Q (Stone, IAEA, INDC(NDS)-0833, 2021). A site's number counts its element's sites in the structure's order.", "Spin–orbit coupling is left out, which can move the gradients at and beside Te. In our tests it moved some heavy elements' by next to nothing, and Bi's in Bi₂Se₃ by over half."], "caution": "Some of these results are doubtful; see the notes after them.", "structure": {"cell": {"a": 3.732, "c": 13.505}, "sites": [["Y", "2g", 0, 0, 0.3348], ["Sc", "2h", "1/3", "2/3", 0.1503], ["C", "2i", "2/3", "1/3", 0.2378], ["Te", "1a", 0, 0, 0], ["Te", "1d", "1/3", "2/3", 0.5]], "relaxed_in": "r²SCAN", "starting_structure": "a calculated one from the Open Quantum Materials Database"}, "values": {"sites": {"Y": {"Vzz_1e21_V_per_m2": 1.78, "asymmetry": 0.0}, "Sc": {"Vzz_1e21_V_per_m2": 0.62, "asymmetry": 0.0, "Vzz_axis": "along c", "isotope": "45Sc", "quadrupole_coupling_size_MHz": 3.3, "highest_NQR_line_MHz": 0.706}, "C": {"Vzz_1e21_V_per_m2": 0.25, "asymmetry": 0.0}, "Te1": {"Vzz_1e21_V_per_m2": 5.78, "asymmetry": 0.0}, "Te2": {"Vzz_1e21_V_per_m2": 10.9, "asymmetry": 0.0}}}, "ground_state": {"method": "r²SCAN", "program": "dft", "energy_above_hull_meV_per_atom": 65, "magnetic_order": "none"}, "notes_on_the_results": {"notes": ["At Y, C, Te1 and Te2, a coarser mesh of k-points may change the gradient by up to a quarter, or by 0.04 × 10²¹ V/m² where it is small."]}, "run_times": {"this_property": ["r²SCAN single point with electric field gradients (8 atoms, 2,904 k-points): 26 s on 16 vCPUs (Intel Xeon).", "r²SCAN single point with electric field gradients (8 atoms, 1,445 k-points): 44 s on 4 vCPUs (Intel Xeon).", "Together these used 9.9 vCPU-minutes."]}}